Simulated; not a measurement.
{"film": "hydrogenated amorphous carbon (a-C:H) with 36% H", "guest": "Ba", "charge": "+1", "method": "Plane-wave PAW DFT in our DFT code, at Γ, in fixed periodic cells with one added atom of the guest. Many starts were proposed by a learned potential, and r²SCAN found every structure here, with a cutoff of 330 eV, coarse grids and a held total spin. Energies are single points at those structures, with a free spin and the program's search for lower electronic states, in r²SCAN, r²SCAN+rVV10 and PBEsol at 570 eV, and in HSE06 and DD-PBE0 at 510 eV. (The cutoffs are smooth, and the program's warnings quote their upper ends, 10% higher.) Another method may prefer another site, spin or path than r²SCAN's. DD-PBE0 is PBE0 with 1/ε∞ of exact exchange, here 0.27. A full shell with a wide gap was tested for a magnetic state only in r²SCAN. There is no spin–orbit coupling, and no thermal or zero-point term. A cell's highest filled and lowest empty Kohn–Sham levels are given where they lie at the guest, shifted for its images, which can put them outside the gap.", "cells": "The film is modelled by 5 periodic cells, with no surface, which were chosen from 12 for a low energy and a wide gap. Each was built from chosen groups, with no dangling bond, by Wooten, Winer and Weaire's bond switching on our own rough springs, at a chosen 1.75 g/cm³, so its chemistry is assumed, and a deposited film has more defects. The learned potential PET-MAD-S 1.6 then relaxed each, with or without a brief anneal, and kept whichever of 20 or more local disturbances lowered it, and r²SCAN+rVV10 relaxed it to zero stress. This record uses 2 of them.", "check_against_measurements": "This film and charge haven't been checked. In the method's main check, which it missed, singly charged ions' barriers in SiO₂ and As₂Se₃ were about a quarter too low. Six looser comparisons were from 56% too low to 31% too high, and four disputed or doubtful measurements were missed by factors of 2 to 9.", "known_errors": "Cells' barriers scatter by a median 21% of their mean. A missed chain leaves a barrier too high, and a missed site too low. Searched twice as hard from another seed, 11 barriers under 2.8 eV moved by a mean of 7% (37% at worst). Higher ones are usually too high: 11 moved by a mean of 12% (39% at worst), mostly downwards. The RPA, at r²SCAN's structures, differed from 113 full shells' barriers by a mean of 4%, and VASP's r²SCAN from 14 barriers by 1%. In cells four times as large, 9 barriers at charge +1 moved by a mean of 1.4%, and 3 other saddles weren't found again. Real films have rarer and deeper traps, and other defects, than a few small cells do.", "film_alone": {"atoms_in_a_cell": {"C": 96, "H": 54}, "density_g_per_cm3": 1.75, "r²SCAN_permittivity_at_Γ_as_a_median_of_three_cells": {"static": 3.82, "optical": 3.73}, "gap_at_Γ_eV": {"r²SCAN": 2.42, "r²SCAN+rVV10": 2.41, "PBEsol": 2.22, "HSE06": 3.15, "DD-PBE0": 4.03}}, "definitions": "A cell's barrier is the highest top on the lowest chain of hops found that takes the guest from its lowest site to a site at least 10 Å away, and counts from the lowest site. The search, in r²SCAN, pulled the guest from the low sites in many directions, ran elastic bands between some of them, converged the saddles that mattered, and relaxed to both sides of each. The other methods were run only at the first site and r²SCAN's one or two highest tops, so they can miss their own highest. It's that atom's own barrier, with no field and no other defect. The charge is the whole cell's, and the barrier has no correction for its images. The film's strain energy is that of its atoms as they stand, with the guest taken away, over the untouched film. Its lasting change compares the last site with the first, each emptied and relaxed. Two of the film's atoms count as bonded up to 0.33 Å over their covalent radii's sum, unless both are Si, Ge, B or P and they share two or more N, O or C neighbours. A bond is listed as broken or made only if their distance also changes by over 0.5 Å, and a metal's contacts with metals, Si or Ge aren't listed.", "this_charge's_mean_energy_over_the_stablest_at_mid-gap_eV": {"r²SCAN": 0.0, "HSE06": 0.0}, "mean_barrier_eV": {"r²SCAN": 2.21, "r²SCAN+rVV10": 2.21, "PBEsol": 1.96, "HSE06": 2.12, "DD-PBE0": 2.12}, "methods_spread_percent_of_r²SCAN's": 11, "methods_agree_on_the_cells'_order": true, "rates": {"about": "log₁₀ of the rate a second of such a move, from each method's mean barrier, with an assumed prefactor of 10¹³ a second, no field, and the film and the charge unchanged. An error of 0.2 eV is 1.5 powers of ten at 400 °C.", "100 °C": {"r²SCAN": -16.8, "r²SCAN+rVV10": -16.8, "PBEsol": -13.5, "HSE06": -15.6, "DD-PBE0": -15.6, "r²SCAN's_slowest_and_fastest_cells": [-21.0, -12.6]}, "400 °C": {"r²SCAN": -3.5, "r²SCAN+rVV10": -3.5, "PBEsol": -1.7, "HSE06": -2.9, "DD-PBE0": -2.9, "r²SCAN's_slowest_and_fastest_cells": [-5.9, -1.2]}}, "by_cell": {"cell 1": {"search": "141 pulls and 4 bands met 33 sites and 12 converged saddles, in 4,859 force calls, of which the last 4,046 gained little or nothing.", "barrier_eV": {"r²SCAN": 1.89, "r²SCAN+rVV10": 1.9, "PBEsol": 1.53, "HSE06": 1.73, "DD-PBE0": 1.73}, "r²SCAN": {"lowest_site": {"film's_bonds_changed": {"broken": {"C–H": 1}, "made": {"C–H": 1}}, "neighbours_Å": "H 2.75, C 2.77, C 2.82, H 2.84, H 2.96, H 3.02", "guest's_Bader_charge_e": 1.47, "cell's_moment_μB": 1.0, "guest's_Hirshfeld_moment_μB": 0.17, "highest_filled_level": {"over_the_film's_valence_edge_eV": 0.5, "share_on_the_guest": 0.13}, "film's_strain_energy_eV": -0.66, "atoms_within_3.6_Å_of_the_guest_xyz": "H 0.70 -1.77 -1.99; C -2.50 -1.19 0.06; C -1.74 -2.10 -0.69; H -1.09 2.29 -1.28; H -1.03 -2.66 -0.08; C -2.33 -0.98 1.48; H -2.05 1.19 1.77; H -1.59 2.54 0.42; H 1.14 -0.24 -2.79; H 1.03 -0.73 2.79; H 2.37 1.29 -1.56; C 0.60 -1.19 -2.91; C -1.21 3.04 -0.47; H -3.23 -0.57 -0.46; H 1.94 1.43 2.34; C 2.42 1.87 1.46; C -2.66 0.35 2.17; C -0.85 -0.98 -3.21; H 2.98 -0.72 1.83"}, "highest_top": {"distance_from_the_lowest_site_Å": 8.7, "film's_bonds_changed_since_then": "none", "neighbours_Å": "H 2.30, C 2.58, H 2.58, H 2.66, C 2.68, H 2.75, C 2.83", "guest's_Bader_charge_e": 1.43, "cell's_moment_μB": 1.0, "guest's_Hirshfeld_moment_μB": 0.21, "highest_filled_level": {"over_the_film's_valence_edge_eV": 0.74, "share_on_the_guest": 0.14}, "film's_strain_energy_eV": 0.01, "atoms_within_3.6_Å_of_the_guest_xyz": "H 0.74 2.17 -0.15; C -0.66 -2.49 0.01; H -1.64 -1.99 -0.04; H -1.99 1.75 -0.23; C 0.03 -2.40 1.20; H -0.33 0.44 2.69; H 0.17 2.24 1.59; C 0.21 -0.50 -2.78; C 0.74 -1.64 -2.30; C 0.48 2.81 0.70; H 0.77 0.42 -2.83; C -0.35 -1.81 2.50; H -2.55 -0.85 1.71; C -0.89 -0.46 3.03; H 2.69 -0.87 -1.81; H 2.25 -2.36 -0.98; H 0.90 -3.04 1.31; C 2.17 -1.83 -1.93; C -1.99 2.85 -0.34; H -2.52 0.78 2.39; C -2.38 -0.28 2.64"}, "hops": [{"top_eV": 1.68, "top_is": "the highest point of a pull or a band, as no saddle converged", "neighbours_at_the_top_Å": "H 2.36, H 2.50, H 2.59, H 2.62, H 2.71, H 2.78, C 2.83", "next_site_eV": 0.85, "neighbours_there_Å": "H 2.48, H 2.48, H 2.56, H 2.57, H 2.75, C 2.75, C 2.76, C 2.78, H 2.97", "guest_moves_Å": 5.9, "film's_largest_move_Å": 1.2, "lesser_sites_passed": 3}, {"top_eV": 1.72, "neighbours_at_the_top_Å": "H 2.42, H 2.45, C 2.63, C 2.68, H 2.69, C 2.75, H 2.88, C 3.07", "next_site_eV": 1.32, "neighbours_there_Å": "H 2.29, H 2.53, H 2.58, C 2.58, C 2.83, H 2.84, C 2.95", "guest_moves_Å": 2.4, "film's_largest_move_Å": 1.3}, {"top_eV": 1.89, "neighbours_at_the_top_Å": "H 2.30, C 2.58, H 2.58, H 2.66, C 2.68, H 2.75, C 2.83", "next_site_eV": 0.76, "neighbours_there_Å": "H 2.56, H 2.70, C 2.76, H 2.79, C 2.84, H 2.92, H 2.94", "guest_moves_Å": 3.5, "film's_largest_move_Å": 2.6, "lesser_sites_passed": 1}], "film's_bonds_changed_at_the_end": "none", "lasting_change_in_the_film_eV": 0.34}}, "cell 2": {"search": "113 pulls and 7 bands met 24 sites and 8 converged saddles, in 4,263 force calls, of which the last 3,675 gained little or nothing.", "barrier_eV": {"r²SCAN": 2.52, "r²SCAN+rVV10": 2.53, "PBEsol": 2.39, "HSE06": 2.51, "DD-PBE0": 2.51}, "r²SCAN": {"lowest_site": {"film's_bonds_changed": "none", "neighbours_Å": "H 2.76, C 2.77, C 2.77, H 2.83, H 2.98, C 3.11", "guest's_Bader_charge_e": 1.49, "cell's_moment_μB": 1.0, "guest's_Hirshfeld_moment_μB": 0.09, "film's_strain_energy_eV": 0.32, "atoms_within_3.6_Å_of_the_guest_xyz": "H -0.53 2.55 0.92; C -2.32 -1.38 0.61; C -1.99 -1.80 -0.70; H -1.10 1.19 2.32; H 1.75 0.57 -2.35; C -1.61 -1.90 1.75; H -1.31 -2.65 -0.76; H 0.71 -2.43 1.73; C -2.00 0.03 -2.39; C -0.52 3.09 -0.04; C -1.25 -0.99 2.71; C -1.74 0.44 2.84; C -3.20 -0.28 1.02; H 3.43 -0.21 0.06; H 1.08 -1.69 -2.79; C -2.52 -1.33 -2.03; H 1.98 2.74 1.02; C -1.11 0.30 -3.34; H 2.98 -1.95 -0.25"}, "highest_top": {"distance_from_the_lowest_site_Å": 5.2, "film's_bonds_changed_since_then": "none", "neighbours_Å": "H 2.20, H 2.23, H 2.28, H 2.30, H 2.54, H 2.71, C 2.86", "guest's_Bader_charge_e": 1.46, "cell's_moment_μB": 1.0, "guest's_Hirshfeld_moment_μB": 0.07, "film's_strain_energy_eV": 1.47, "atoms_within_3.6_Å_of_the_guest_xyz": "H -1.86 -0.54 1.04; H 0.18 -2.07 0.82; H -1.40 1.07 -1.46; H 0.86 1.43 -1.58; H 2.23 -1.00 0.69; H 1.16 2.23 1.01; C -2.49 -0.87 -1.09; C -2.59 -1.13 0.43; C -1.45 2.16 -1.56; H 2.73 1.03 -0.91; H -1.22 2.80 0.59; C 0.85 2.50 -1.85; C 0.65 -2.96 1.19; C -0.97 3.11 -0.44; H -0.19 0.55 -3.37; C 2.85 -1.89 0.51; C 1.51 3.12 0.46; H -2.90 1.28 1.51; C 0.56 3.40 -0.69; C -2.21 -2.10 -1.79"}, "hops": [{"top_eV": 2.08, "neighbours_at_the_top_Å": "H 2.33, H 2.44, H 2.52, C 2.54, C 2.64, H 2.85, H 2.87, H 3.04", "next_site_eV": 1.56, "neighbours_there_Å": "H 2.31, H 2.47, H 2.53, H 2.56, C 2.60, H 2.68, H 2.79", "guest_moves_Å": 4.3, "film's_largest_move_Å": 1.1}, {"top_eV": 2.52, "neighbours_at_the_top_Å": "H 2.20, H 2.23, H 2.28, H 2.30, H 2.54, H 2.71, C 2.86", "next_site_eV": 0.33, "neighbours_there_Å": "H 2.65, H 2.70, C 2.83, C 2.84, H 2.87, C 2.91, C 2.92, C 3.05", "guest_moves_Å": 5.1, "film's_largest_move_Å": 0.4}, {"top_eV": 0.62, "neighbours_at_the_top_Å": "H 2.41, H 2.52, H 2.64, C 2.65, H 2.98, H 3.00", "next_site_eV": 0.0, "neighbours_there_Å": "H 2.76, C 2.77, C 2.77, H 2.83, H 2.98, C 3.11", "guest_moves_Å": 3.6, "film's_largest_move_Å": 0.8}], "film's_bonds_changed_at_the_end": "none", "lasting_change_in_the_film_eV": 0.0}}}, "doubts": ["Some of these results are doubtful; see the notes after them."], "notes_on_the_results": {"doubts": ["At the lowest site in cell 2, the program questions the state or energy in r²SCAN, r²SCAN+rVV10, PBEsol, HSE06 and DD-PBE0 (unconfirmed_state).", "At the highest top in cell 2, in r²SCAN, r²SCAN+rVV10, PBEsol and HSE06, an electron lies in the film, away from the guest.", "At the highest top in cell 2, in DD-PBE0, much of the spin lies in the film, away from the guest."]}, "run_times": ["further relaxations at one charge, in r²SCAN at the searches' cutoff, in our DFT code, 2 runs (151 atoms): 80 to 81 s each on one H100.", "a stretch of the search for hops, in r²SCAN at the searches' cutoff, in our DFT code, 2 runs (151 atoms): 702 to 724 s each on one H100.", "single points in r²SCAN, with the search for lower states, in our DFT code, 5 runs (150 to 151 atoms): 178 to 674 s each on 8 vCPUs (AMD EPYC 9755).", "single points in r²SCAN, then r²SCAN+rVV10, then PBEsol, with the search for lower states, in our DFT code, 5 runs (151 atoms): 244 to 517 s each on 8 vCPUs (AMD EPYC 9755).", "single points in HSE06, then DD-PBE0, with the search for lower states, in our DFT code, 5 runs (151 atoms): 28 to 47 s each on one H100.", "relaxations of the film with the guest taken out, in r²SCAN at the searches' cutoff, in our DFT code, 2 runs (150 atoms): 187 to 271 s each on 4 vCPUs (AMD EPYC 9755)."]}